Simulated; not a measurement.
{"material": "amorphous SiO₂/largely crystalline HfO₂ with an oxide layer of 50% Rb and 50% Sr, at 10.9×10¹⁴ cations/cm²", "family": "thinner and thicker dipole layers between amorphous silica and largely crystalline hafnia", "design": {"dopant": "Rb", "codopant": "Sr", "share": 50, "cations": 12}, "added_cations_1e14_per_cm2": {"Rb": 5.44, "Sr": 5.44}, "method": "Learned potentials made this structure. NEP89 quenched the two films, and PET-MAD relaxed them, and then, with every mass set to 25 u, melted the middle of the stack at 5000 K, held it at 3200 K for 4.5 ps, cooled it to 1400 K in 9 ps and then to 100 K, and relaxed it. r²SCAN at 500 eV (PAW, Γ point, dipole correction) then relaxed it for up to 12 steps, towards 0.12 eV/Å. Atoms tagged 0 stayed where the potentials put them, and those tagged 2 moved as one body. The undoped stacks' and crystalline oxides' values were calculated beforehand in the DFT code, with the same PAW files. A threshold shift is the vacuum step of a blank, which is the same stack with a layer of HfO₂, less this stack's. The blank's layer has as many cations as this one. What HSE06 adds to the blank is taken from a blank with eight. No cell was tested for whether bonds still join the silica to the hafnia.", "check_against_measurements": "At this dose the method failed its check. With La, Al and Y, mean shifts from the blank were 0.37 V off, where predicting no shift gives 0.29, though the three came out in the measured order. From the stack with no layer, which wasn't the check's zero, they were 0.20 V off. The measured values were interpolated or scaled from other doses, and the other elements and quantities are unchecked at this one. No measured shift was compared for Rb. Measured with Sr alone, in other stacks: the most negative of five caps of unknown dose (Kirsch et al., Applied Physics Letters, 2008), whose shifts were 0.25 to 0.6 V in size (Sivasubramani et al., VLSI Symposium 2007).", "limits": "There is no silicon channel, gate metal or fixed charge, and the layer was put at the interface by hand. The potentials have no explicit long-range electrostatics. PET-MAD's energies favour large dipoles more than r²SCAN's do, so it probably exaggerates differences between layers. The slab's free faces can set its gap. The melt's height is fixed by an assumed volume for each oxide, which the added thickness mostly repeats.", "note": "This is one small glass. Its step scatters from glass to glass by 0.6 to 1.2 V, depending on the layer, so only the mean of many is a prediction. A state's shares are as the DFT code divides it among the atoms, and another division would give other shares.", "zero_of_the_shifts": "The blank only adds HfO₂ to HfO₂, which should shift nothing, yet its vacuum step lies 0.41 ± 0.05 V from that of the stack with no layer, for an unknown cause. So the zero of these shifts is unsure by about that much, and those from the blank were mostly more negative than the measured ones.", "threshold_shift_of_all_cells_V": {"mean": -2.36, "standard_error": 0.113, "cells": 120, "mean_from_the_stack_with_no_layer": -1.944}, "r2SCAN": {"vacuum_step_hafnia_less_silica_eV": 0.764, "slab_gap_eV": 3.197, "highest_filled_state_shares": {"O": 0.95, "Si": 0.01, "Hf": 0.03, "Sr": 0.01, "Rb": 0.0}, "lowest_empty_state_shares": {"O": 0.71, "Si": 0.25, "Hf": 0.0, "Sr": 0.04, "Rb": 0.01}, "threshold_shift_V": -2.893, "largest_force_left_eV_per_angstrom": 0.098, "dopants": {"Rb": {"effective_coordination_number": 6.4, "oxygen_bond_angstrom": 2.923, "share_of_its_oxygens_on_Si": 0.59, "share_of_its_oxygens_on_Hf": 0.41}, "Sr": {"effective_coordination_number": 5.17, "oxygen_bond_angstrom": 2.536, "share_of_its_oxygens_on_Si": 0.69, "share_of_its_oxygens_on_Hf": 0.38}}, "Si_O_Si_bridges": 41, "oxygens_on_one_Si": 14, "O_O_bonds": 0}, "structure_from_the_learned_potentials": {"cell_angstrom": [10.5, 10.5, 31.0], "elements": "O Si O O O O O O O O O O O Si Si Si O O Si Si O O O O Si Si O Si Si O Si O Si O O O O Si O Si Si O O O Si O O O O O Si O O O O O O O Si O Si O Si O O Si Si Si Si O O O O Hf O O O Hf O O O Hf O O Hf O O Hf Hf O O Hf O O O O Hf O O O O Hf Hf O Hf O Hf Hf O Hf O O O Hf O O Hf O O Hf O O O Hf Hf O Hf O O O O Hf Hf O O Hf O O O O O Hf O O Sr O O O O Rb O Rb Rb O Sr Sr O Rb Rb O Sr Sr Sr O Rb", "tags": "100110001110111100110010000011100110110001111101011010011110000111001100121121222111221122211111122121222221211212221121221121112212211221112221111111111111111111111", "positions_angstrom": [[6.235, 9.047, 13.033], [8.002, 7.991, 6.276], [7.133, 3.147, 7.647], [7.922, 6.492, 9.672], [1.698, 6.437, 11.015], [8.863, 3.274, 5.739], [6.727, 7.056, 5.889], [1.797, 2.548, 8.726], [9.831, 8.42, 13.125], [3.807, 3.242, 17.156], [5.204, 3.075, 11.47], [3.029, 1.208, 6.812], [9.614, 0.162, 11.899], [5.56, 10.316, 12.429], [8.705, 3.631, 13.749], [3.144, 4.764, 17.028], [7.755, 9.486, 5.614], [6.931, 1.698, 5.39], [4.556, 4.61, 11.463], [2.281, 7.903, 11.504], [6.109, 5.636, 8.022], [7.339, 0.576, 7.75], [0.612, 4.457, 9.73], [2.779, 5.827, 8.628], [5.842, 5.8, 6.435], [6.678, 1.872, 8.517], [9.803, 2.257, 8.195], [6.895, 0.259, 6.192], [4.656, 9.033, 9.758], [0.653, 7.253, 15.137], [9.903, 8.217, 14.829], [10.271, 7.116, 8.407], [10.006, 3.238, 6.876], [4.186, 0.394, 13.06], [3.13, 4.249, 10.655], [5.298, 10.439, 6.194], [5.587, 5.52, 10.576], [6.752, 2.487, 11.583], [10.113, 4.796, 7.322], [2.876, 5.554, 7.028], [8.895, 7.682, 9.065], [7.146, 2.118, 10.035], [7.685, 3.581, 12.329], [5.167, 10.219, 10.747], [10.042, 9.132, 11.687], [9.588, 2.252, 13.4], [8.03, 8.326, 7.86], [4.257, 5.142, 12.89], [1.516, 6.285, 6.443], [2.726, 7.832, 13.01], [10.48, 1.477, 12.312], [4.183, 9.732, 8.359], [6.628, 1.126, 12.435], [0.881, 2.665, 6.227], [4.234, 6.1, 6.304], [9.211, 8.552, 10.398], [1.114, 9.04, 11.282], [3.386, 8.321, 10.407], [2.024, 5.258, 9.966], [3.01, 3.944, 6.834], [10.464, 6.344, 6.983], [6.355, 4.455, 5.62], [4.367, 0.51, 7.397], [9.723, 4.853, 13.837], [0.165, 2.175, 10.814], [6.311, 6.384, 9.427], [2.219, 2.569, 7.146], [7.271, 3.165, 6.034], [0.334, 2.869, 9.402], [5.751, 7.899, 9.442], [9.401, 7.14, 5.977], [5.075, 1.674, 8.3], [0.513, 10.135, 21.786], [9.151, 9.994, 25.182], [0.269, 7.642, 21.895], [8.886, 5.512, 20.559], [5.65, 8.531, 23.789], [9.369, 3.79, 21.456], [2.151, 0.754, 23.602], [2.151, 3.279, 23.79], [7.401, 0.788, 25.558], [7.37, 6.718, 19.904], [2.201, 7.249, 20.163], [5.981, 5.492, 20.678], [7.4, 7.412, 24.078], [3.899, 6.038, 25.55], [8.891, 0.18, 20.496], [5.476, 3.742, 21.566], [2.151, 9.996, 25.183], [3.902, 8.846, 25.61], [9.149, 0.748, 23.599], [5.477, 9.128, 21.564], [7.458, 2.923, 21.909], [0.75, 4.776, 20.877], [0.31, 7.38, 18.167], [7.369, 8.082, 21.985], [7.415, 1.58, 19.888], [3.901, 0.788, 25.554], [2.151, 8.529, 23.791], [6.334, 0.049, 20.561], [5.651, 6.005, 23.597], [0.294, 0.902, 20.15], [3.9, 2.163, 24.083], [9.15, 3.274, 23.794], [5.651, 4.748, 25.179], [7.398, 3.598, 25.609], [3.899, 7.415, 24.08], [0.869, 9.345, 17.591], [7.4, 8.846, 25.605], [2.176, 3.349, 21.364], [3.929, 2.45, 22.016], [0.402, 3.595, 25.609], [3.624, 4.761, 21.153], [5.652, 9.997, 25.182], [9.152, 8.525, 23.791], [0.398, 6.036, 25.559], [9.196, 9.096, 21.664], [3.951, 7.607, 21.975], [9.154, 5.998, 23.598], [2.158, 8.937, 21.401], [2.145, 6.003, 23.6], [3.901, 3.598, 25.608], [8.497, 7.647, 15.332], [0.219, 6.645, 20.067], [0.4, 7.409, 24.084], [1.866, 2.218, 19.774], [4.066, 6.423, 20.138], [7.468, 6.052, 18.109], [0.401, 8.845, 25.61], [7.4, 6.039, 25.55], [5.796, 2.87, 19.874], [2.15, 4.747, 25.182], [7.4, 2.161, 24.084], [0.383, 2.407, 21.975], [3.731, 10.076, 21.377], [0.401, 2.16, 24.083], [5.65, 3.28, 23.788], [1.507, 4.57, 16.94], [5.561, 7.926, 19.856], [9.051, 8.011, 19.98], [5.653, 0.754, 23.601], [9.151, 4.746, 25.182], [0.398, 0.786, 25.554], [1.562, 9.744, 19.562], [1.94, 5.638, 13.995], [7.133, 1.507, 18.001], [10.433, 0.524, 18.142], [7.767, 3.463, 15.039], [2.389, 10.17, 16.716], [7.95, 0.574, 14.954], [3.687, 5.418, 15.665], [7.854, 9.274, 17.753], [4.919, 3.003, 14.55], [1.448, 1.207, 12.852], [6.2, 3.86, 17.693], [1.601, 2.19, 17.292], [9.291, 2.656, 19.868], [4.175, 0.648, 18.855], [5.413, 7.306, 14.996], [3.789, 5.598, 18.334], [9.679, 5.719, 16.474], [3.148, 1.491, 11.152], [2.224, 9.819, 14.306], [10.312, 9.603, 15.628], [7.699, 6.643, 12.63]]}, "structure_after_r2SCAN": {"cell_angstrom": [10.5, 10.5, 31.0], "elements": "O Si O O O O O O O O O O O Si Si Si O O Si Si O O O O Si Si O Si Si O Si O Si O O O O Si O Si Si O O O Si O O O O O Si O O O O O O O Si O Si O Si O O Si Si Si Si O O O O Hf O O O Hf O O O Hf O O Hf O O Hf Hf O O Hf O O O O Hf O O O O Hf Hf O Hf O Hf Hf O Hf O O O Hf O O Hf O O Hf O O O Hf Hf O Hf O O O O Hf Hf O O Hf O O O O O Hf O O Sr O O O O Rb O Rb Rb O Sr Sr O Rb Rb O Sr Sr Sr O Rb", "tags": "100110001110111100110010000011100110110001111101011010011110000111001100121121222111221122211111122121222221211212221121221121112212211221112221111111111111111111111", "positions_angstrom": [[6.071, 9.013, 13.061], [8.002, 7.991, 6.276], [7.133, 3.147, 7.647], [7.937, 6.492, 9.678], [1.635, 6.449, 10.963], [8.863, 3.274, 5.739], [6.727, 7.056, 5.889], [1.797, 2.548, 8.726], [9.85, 8.084, 12.873], [3.226, 2.689, 16.697], [5.16, 3.046, 11.4], [3.029, 1.208, 6.812], [9.635, 0.065, 12.002], [5.493, 10.305, 12.418], [8.642, 3.631, 13.582], [2.584, 4.216, 16.665], [7.755, 9.486, 5.614], [6.931, 1.698, 5.39], [4.565, 4.606, 11.434], [2.258, 7.896, 11.456], [6.109, 5.636, 8.022], [7.339, 0.576, 7.75], [0.604, 4.425, 9.75], [2.779, 5.827, 8.628], [5.842, 5.8, 6.435], [6.678, 1.872, 8.517], [9.803, 2.257, 8.195], [6.895, 0.259, 6.192], [4.662, 9.011, 9.748], [0.48, 7.308, 15.242], [9.788, 8.212, 14.584], [10.271, 7.116, 8.407], [10.006, 3.238, 6.876], [4.111, 0.425, 12.969], [3.114, 4.266, 10.658], [5.298, 10.439, 6.194], [5.596, 5.483, 10.521], [6.694, 2.44, 11.548], [10.113, 4.796, 7.322], [2.876, 5.554, 7.028], [8.895, 7.682, 9.065], [7.148, 2.071, 10.023], [7.633, 3.562, 12.205], [5.163, 10.197, 10.724], [10.057, 9.07, 11.618], [9.542, 2.261, 13.327], [8.03, 8.326, 7.86], [4.335, 5.194, 12.846], [1.516, 6.285, 6.443], [2.626, 7.802, 12.978], [10.454, 1.433, 12.312], [4.183, 9.732, 8.359], [6.582, 1.096, 12.421], [0.881, 2.665, 6.227], [4.234, 6.1, 6.304], [9.202, 8.656, 10.294], [1.131, 9.064, 11.183], [3.412, 8.254, 10.389], [2.008, 5.251, 9.958], [3.01, 3.944, 6.834], [10.464, 6.344, 6.983], [6.355, 4.455, 5.62], [4.367, 0.51, 7.397], [9.608, 4.899, 13.577], [0.113, 2.08, 10.773], [6.329, 6.38, 9.422], [2.219, 2.569, 7.146], [7.271, 3.165, 6.034], [0.323, 2.843, 9.41], [5.768, 7.894, 9.413], [9.401, 7.14, 5.977], [5.075, 1.674, 8.3], [-0.011, 9.391, 21.376], [8.617, 9.148, 24.768], [-0.264, 6.903, 21.52], [8.345, 4.772, 20.108], [5.117, 7.684, 23.375], [8.863, 3.082, 21.075], [1.617, -0.093, 23.188], [1.618, 2.433, 23.376], [6.868, -0.059, 25.144], [6.85, 6.072, 19.551], [1.675, 6.519, 19.819], [5.466, 4.695, 20.118], [6.866, 6.566, 23.664], [3.366, 5.192, 25.136], [8.39, -0.52, 20.099], [4.926, 3.031, 21.223], [1.618, 9.15, 24.769], [3.368, 8.0, 25.196], [8.615, -0.098, 23.185], [4.968, 8.43, 21.213], [6.936, 2.188, 21.497], [0.21, 4.06, 20.547], [-0.155, 6.773, 17.878], [6.844, 7.304, 21.586], [6.908, 0.912, 19.554], [3.368, -0.058, 25.139], [1.618, 7.682, 23.377], [5.867, -0.689, 20.19], [5.118, 5.158, 23.183], [-0.207, 0.183, 19.753], [3.367, 1.317, 23.669], [8.617, 2.428, 23.38], [5.117, 3.901, 24.765], [6.864, 2.752, 25.194], [3.366, 6.568, 23.666], [0.569, 8.678, 17.223], [6.866, 8.0, 25.191], [1.642, 2.642, 21.01], [3.389, 1.712, 21.616], [-0.131, 2.749, 25.194], [3.107, 4.048, 20.791], [5.118, 9.151, 24.768], [8.619, 7.679, 23.376], [-0.135, 5.19, 25.144], [8.675, 8.396, 21.298], [3.444, 6.861, 21.598], [8.621, 5.151, 23.184], [1.644, 8.206, 21.036], [1.612, 5.156, 23.186], [3.368, 2.751, 25.194], [8.378, 7.666, 15.097], [-0.314, 5.934, 19.707], [-0.133, 6.562, 23.67], [1.325, 1.564, 19.381], [3.548, 5.735, 19.8], [6.932, 5.614, 17.685], [-0.132, 7.999, 25.196], [6.867, 5.193, 25.136], [5.201, 2.098, 19.57], [1.617, 3.9, 24.768], [6.866, 1.314, 23.67], [-0.142, 1.648, 21.574], [3.223, 9.334, 21.035], [-0.132, 1.314, 23.668], [5.117, 2.434, 23.374], [0.952, 4.078, 16.631], [5.028, 7.228, 19.508], [8.537, 7.319, 19.622], [5.12, -0.092, 23.187], [8.617, 3.899, 24.768], [-0.135, -0.061, 25.14], [1.122, 9.053, 19.195], [1.531, 5.643, 13.825], [6.655, 0.992, 17.658], [9.976, -0.205, 17.744], [7.751, 3.511, 14.899], [2.156, 9.553, 16.551], [7.851, 0.595, 15.126], [3.144, 4.996, 15.373], [7.336, 8.71, 17.486], [4.795, 2.906, 14.405], [1.445, 1.265, 12.816], [5.538, 3.423, 17.646], [0.991, 1.659, 16.93], [8.795, 1.947, 19.498], [3.647, 0.06, 18.603], [4.843, 7.074, 14.979], [3.296, 4.949, 17.982], [9.159, 5.452, 16.166], [3.088, 1.485, 11.104], [2.183, 9.83, 14.223], [10.24, 9.7, 15.03], [7.405, 6.66, 12.683]]}, "run_times": ["melt and quench of 2 cells with the learned potential PET-MAD, 64 runs (165 atoms): 2,137 to 5,387 s each on 4 vCPUs (AMD EPYC, Intel Xeon).", "r²SCAN relaxation, 121 runs (165 atoms): 129 to 1,321 s each on 16 vCPUs (AMD EPYC, Intel Xeon).", "HSE06 single point, 4 runs (165 atoms): 450 to 978 s each on 16 vCPUs (AMD EPYC, Intel Xeon)."]}